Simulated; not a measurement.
{"film": "amorphous In–Zn oxide (In:Zn = 2:1)", "defect": "two H in an oxygen vacancy", "method": "Plane-wave PAW DFT in VASP 6.6.1, with the potentials In_d, Ga_d_GW, Zn, O and H, at 450 eV, in a periodic amorphous cell of about 72 metal atoms, made self-consistent at the one k-point (¼, ¼, ¼). Each run begins with a rough one in PBEsol, which in a charged cell gives a BRMIX warning, as it starts from neutral atoms. Every run is a single point at a structure that r²SCAN relaxed in our DFT code, in a cell that a learned potential had quenched. A defect's structure is a minimum from a search about one site. It needn't be the lowest there, nor its charge the stable one. The cell has one defect for about 100 O, and a uniform background cancels any charge. Its O are matched to the perfect film's by the least movement, which also names any vacant site, and a distance from the defect is from the nearest of that site and its H. r²SCAN and LAK are meta-GGAs, and HSE06 is a screened hybrid. A quadrupole coupling, as NMR sees it, is C_Q = eQV_zz/h, where V_zz is the largest principal value in size of the electric field gradient at the nucleus, with the atoms at rest and no spin. η is that tensor's asymmetry, from 0 to 1, and near 1 the sign of C_Q means little. Q is 2.85783 for ²H, −25.58 for ¹⁷O, 772 for ¹¹⁵In, 107 for ⁷¹Ga and 122 for ⁶⁷Zn, in mb (Pyykkö, Mol. Phys. 116, 1328, 2018), the last good to 8%. The cores are frozen, so their polarisation is left out. The atoms described are any H, any hydroxyl's O, the nearest metal to any H on metal and, where electrons are trapped, the nearby metal or pair of metals whose spheres gain most s electrons in r²SCAN. Beside an H, those must also match the metals that hold the electrons in our DFT code. If that leaves no O or no metal, the most changed one is added, which is that within 4 Å whose 1s level the defect moves most, up or down. In, Ga and Zn count as bonded to O within 2.65, 2.35 and 2.5 Å, and to H within 2.45, 2.2 and 2.25, and H to O within 1.3.", "film's_making": "The film is modelled by 8 cubic, periodic and stoichiometric cells of 168 atoms, with no surface and no hydrogen of their own. A learned potential cooled each from a melt, at 30 K/ps from 1,900 to 700 K, at no pressure. Most compositions were cooled more slowly, but those like this one then tend to crystallise. r²SCAN relaxed the cells to zero pressure, though a cube keeps a shear stress of about 1 GPa, and aged them: it put a vacancy (neutral, and +2) or a proton at each O, or a hydride beside each metal atom, relaxed, undid that and relaxed again, and kept any form that was over 0.04 eV lower with no O–O or metal–metal bond. A wider search can still find lower ones. A sputtered or ALD film isn't made so, and its structure may differ.", "known_errors": "Against PySCF's r²SCAN with all electrons in 11 small molecules, the gradients at In, Ga and Zn were on average 10 to 12% too small with the usual potentials, and 2 to 4% with semicore ones, which free the next s and p shells. With either they were about 4% too small at O, and 3% too large at H. In four cells of amorphous InGaZnO₄, semicore potentials raised In's by 10%, Ga's by 9% and Zn's by 4%. No value here is corrected for that. In five defects' cells with the usual potentials, a cutoff of 600 eV or four k-points moved an element's in r²SCAN by under 1% on average. No larger cell was tried, and no second code has repeated a film.", "lab_check": "Against seven measured couplings of Zn, Ga and O in crystalline oxides and hydroxides, r²SCAN's median miss was 20%, which misses our bar of 15%, LAK's 20% and HSE06's 18%. r²SCAN's were 20 to 26% too small at three Ga, 43% at the one Zn, and up to 17% too large at three O. With semicore potentials, which we tried afterwards, its median miss was 18%. We found none at In or H, or in a film.", "series": "Quadrupole couplings: pairs of H in oxygen vacancies in amorphous In–Zn oxide (In:Zn = 2:1)", "cell": {"name": "cell 7, site 147", "atoms_with_no_defect": "In48 Zn24 O96", "side_Å": 13.01, "film's_density_g/cm³": 6.48}, "charge": "0", "hydrogen_is": "two H on metals", "metals_about_the_vacant_site_in_the_perfect_film": "In3Zn", "atoms_within_4_Å_of_the_defect_or_described_below,_by_their_numbers_in_this_cell,_xyz_in_Å": "the vacant site: -2.21 1.07 0.29; H 167: 0.00 0.00 0.00; H 168: -2.16 1.36 0.38; In 13: 1.29 -0.73 -1.10; In 11: -1.31 -0.65 1.13; In 9: -3.73 1.85 1.27; O 156: -2.40 -1.01 -0.64; In 8: -1.91 0.41 -2.04; Zn 63: -0.63 2.33 2.04; O 74: -3.27 -0.49 1.95; O 89: 0.42 2.47 0.51; O 140: 2.54 0.10 0.45; O 107: -2.48 2.51 2.81; O 163: 0.11 -0.09 -2.74; O 100: -3.84 3.53 0.01; O 132: -1.00 2.39 -2.01; O 126: -0.61 0.49 2.83; O 79: -5.25 0.88 0.18; O 134: 1.02 -2.76 -0.83; O 162: -3.61 1.57 -2.39; O 154: -0.60 -2.49 1.77; In 44: -2.86 3.50 -1.85; In 1: 2.38 2.14 0.93; In 12: -4.99 -1.17 0.72; Zn 67: -2.35 0.95 4.03; In 19: 2.96 -0.68 2.35; O 127: 3.24 -0.56 -2.06; In 21: 0.40 3.89 -1.05; O 125: -1.47 4.92 -1.04", "nuclei": [{"nucleus": "²H of atom 167", "is": "an H on metal", "neighbours_(and_how_many_O_each_metal_has)": "In at 1.84 Å (4 O), In at 1.85 Å (4 O); nearest O at 2.55 and 2.58 Å", "C_Q_MHz": {"r²SCAN": 0.071, "LAK": 0.074, "HSE06": 0.073}, "η": {"r²SCAN": 0.09, "LAK": 0.08, "HSE06": 0.1}}, {"nucleus": "²H of atom 168", "is": "an H on metal", "neighbours_(and_how_many_O_each_metal_has)": "In at 1.87 Å (5 O), In at 2.31 Å (4 O); nearest O at 2.59 and 2.67 Å", "C_Q_MHz": {"r²SCAN": 0.034, "LAK": 0.036, "HSE06": 0.035}, "η": {"r²SCAN": 0.24, "LAK": 0.25, "HSE06": 0.24}}, {"nucleus": "¹⁷O of atom 154", "is": "the most changed O within 4 Å", "neighbours_(and_how_many_O_each_metal_has)": "Zn at 1.90 Å (4 O), In at 2.07 Å (4 O), In at 2.10 Å (6 O)", "from_the_defect_Å": 3.11, "in_the_perfect_film": "Zn at 1.94 Å (4 O), In at 2.15 Å (5 O), In at 2.21 Å (6 O), In at 2.50 Å (5 O)", "moved_from_there_Å": 0.46, "in_the_perfect_film_in_r²SCAN": {"C_Q_MHz": -2.36, "η": 0.58}, "C_Q_MHz": {"r²SCAN": 4.39, "LAK": 3.94, "HSE06": 4.7}, "η": {"r²SCAN": 0.65, "LAK": 0.66, "HSE06": 0.65}}, {"nucleus": "¹¹⁵In of atom 13", "is": "the nearest metal to an H on metal", "neighbours": "O at 2.07, 2.12, 2.15 and 2.18 Å; H at 1.84 Å; nearest metal Zn at 3.23 Å", "from_the_defect_Å": 1.84, "in_the_perfect_film": "O at 2.06, 2.08, 2.09, 2.24 and 2.30 Å; nearest metal Zn at 3.07 Å", "moved_from_there_Å": 0.25, "in_the_perfect_film_in_r²SCAN": {"C_Q_MHz": 214, "η": 0.61}, "C_Q_MHz": {"r²SCAN": -65, "LAK": -65, "HSE06": -64}, "η": {"r²SCAN": 0.55, "LAK": 0.55, "HSE06": 0.52}}, {"nucleus": "¹¹⁵In of atom 9", "is": "the nearest metal to an H on metal", "neighbours": "O at 2.09, 2.10, 2.11, 2.17 and 2.48 Å; H at 1.87 Å; nearest metal Zn at 3.21 Å", "from_the_defect_Å": 1.87, "in_the_perfect_film": "O at 2.08, 2.08, 2.09, 2.11 and 2.15 Å; nearest metal Zn at 3.16 Å", "moved_from_there_Å": 0.2, "in_the_perfect_film_in_r²SCAN": {"C_Q_MHz": 205, "η": 0.46}, "C_Q_MHz": {"r²SCAN": 210, "LAK": 210, "HSE06": 221}, "η": {"r²SCAN": 0.61, "LAK": 0.6, "HSE06": 0.62}}], "other_atoms_within_4_Å": {"columns": "the atom (and its neighbours), its distance from the defect in Å, C_Q in MHz in the perfect film in r²SCAN, the same here in r²SCAN, LAK and HSE06, and η here in r²SCAN", "rows": ["In 11 (4 O and 2 H, was 5 O) 1.85 209 108 109 109 0.18", "O 156 (In3, was In4) 2.29 1.84 3.22 2.84 3.48 0.24", "In 8 (5 O, was 6 O) 2.44 -169 250 248 260 0.57", "Zn 63 (4 O, was 5 O) 2.46 -30.9 30.3 30.8 30.7 0.74", "O 74 (In4, was In3) 2.52 3.43 2.68 2.54 2.82 0.82", "O 89 (In2Zn) 2.55 4.71 5.26 4.96 5.49 0.18", "O 140 (In4, was In3) 2.58 4.83 2.51 2.37 2.62 0.32", "O 107 (In2Zn2) 2.71 -2.09 -2.10 -1.96 -2.26 0.55", "O 163 (In3Zn) 2.74 2.62 2.06 1.92 2.16 0.27", "O 100 (In3) 2.77 4.61 4.90 4.46 5.23 0.79", "O 132 (In4) 2.85 3.22 3.57 3.30 3.82 0.44", "O 126 (In2Zn2) 2.94 -2.89 -2.98 -2.73 -3.22 0.49", "O 79 (In4) 3.05 2.31 2.63 2.46 2.78 0.54", "O 134 (In3Zn) 3.06 -2.92 -3.51 -3.27 -3.76 0.36", "O 162 (In4) 3.06 -0.74 -1.00 -0.95 1.07 0.95", "In 44 (5 O) 3.17 181 179 178 190 0.33", "In 1 (5 O) 3.34 176 -177 -176 -190 0.71", "In 12 (5 O) 3.60 -74 212 210 224 0.49", "Zn 67 (4 O) 3.67 24.4 23.6 24.2 23.9 0.18", "In 19 (6 O) 3.84 299 320 315 336 0.80", "O 127 (In4) 3.88 1.14 -1.26 -1.20 -1.32 0.98", "In 21 (6 O, was 5 O) 3.88 158 -161 -158 -169 0.52", "O 125 (In3) 3.90 2.86 3.75 3.29 4.09 0.49"]}, "run_times": ["r²SCAN ground state, with core levels and field gradients, in VASP, 2 runs (168 to 169 atoms): 639 to 820 s each on 16 vCPUs (AMD EPYC).", "LAK ground state, with core levels and field gradients, in VASP (169 atoms): 854 s on 16 vCPUs (AMD EPYC).", "HSE06 ground state, with core levels and field gradients, in VASP (169 atoms): 3,455 s on 16 vCPUs (AMD EPYC)."]}